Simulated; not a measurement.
{"formula": "Cu2TeBr6", "space_group": "R-3", "property": "refractive index and optical absorption", "method": {"name": "r²SCAN+rVV10 by independent particles, moved to HSE06's gap, without excitons, local fields, phonons or spin–orbit coupling", "program": "dft", "known_error": "In our tests on 54 crystals with direct gaps over 1.2 eV, it missed the refractive index measured below the gap by 3% on average, while Abbe numbers were about a quarter too high, and absorption near the edge was often only half the measured."}, "notes": ["Local fields would lower the index and the absorption most for light polarised perpendicular to its layers. In our tests on four layered semiconductors, that index less the one within the layers was 0.2 to 0.6 too high, so a large birefringence may be half the real one, and a small one many times too small or of the wrong sign. If p, d or f levels of Te form a band edge, spin–orbit coupling mixes them, which can shrink the spread between polarisations.", "The onsets share the error of HSE06's gap. In our tests on 80 compounds of Cu or Ag, HSE06 missed the measured gap by 0.35 eV on average, and was usually too narrow.", "Coordinates of k are in the reciprocal axes of the conventional cell.", "The remaining notes are on the crystal's structure and ground state.", "r²SCAN binds monovalent Cu in halides too weakly against divalent Cu and the metal, by 0.3 to 0.5 eV for each Cu atom in our tests against measurement. So it makes the real CuCl, CuBr and CuI unstable, and halides with less Cu too stable.", "r²SCAN+rVV10 puts Cu's and Ag's filled d levels too high, so such a compound's gap is typically 1 to 2 eV too narrow, and can close.", "With spin–orbit coupling a gap in r²SCAN+rVV10 is usually too narrow, so it needn't be nearer the real one than the gap without."], "caution": "Some of these results are doubtful; see the notes after them.", "structure": {"cell": {"a": 6.763, "c": 18.889}, "sites": [["Cu", "6c", 0, 0, 0.2571], ["Te", "3a", 0, 0, 0], ["Br", "18f", 0.0154, 0.3406, 0.0841]], "relaxed_in": "r²SCAN+rVV10", "starting_structure": "a calculated one, made by putting other elements into a structure from the Materials Project or the Crystallography Open Database and relaxing it with the learned potential PET-OMat"}, "values": {"refractive_index_at_long_wavelengths": 2.59, "electronic_permittivity": 6.73, "refractive_index_at_589_nm": 3.14, "refractive_index_at_589_nm_by_polarisation": {"across c": 3.32, "along c": 2.73}, "birefringence_at_long_wavelengths": 0.297, "birefringence_at_589_nm": 0.589, "abbe_number": null, "onset_of_direct_absorption_at_1_per_μm_eV": 2.4, "onset_above_band_gap_eV": 0.16, "onset_of_direct_absorption_at_10_per_μm_eV": 2.51, "direct_absorption_at_589_nm_per_μm": 0, "efficiency_of_an_ideal_solar_cell_0.5_μm_thick_by_direct_absorption_percent": 13.3}, "ground_state": {"method": "r²SCAN+rVV10", "program": "dft", "energy_above_hull_meV_per_atom": 39, "magnetic_order": "none"}, "notes_on_the_results": {"notes": ["Every transition is moved up by 0.97 eV, which makes the least direct gap 2.40 eV, as in HSE06. The band gap in HSE06 is 2.23 eV, and without phonons nothing is absorbed between the two.", "The transition across r²SCAN+rVV10's least direct gap, at a point near k = (0, 0, 0.5), is allowed: its Kane energy 2|p|²/m is 1.09 eV, as a mean over polarisations (1.6 across c and 0.00 along c). That is summed over the 2 transitions within about 0.03 eV of the lowest.", "Some polarisation reaches 1 per μm at 2.40 eV, and at 2.54 eV all of them do, a spread of 0.14 eV. By axis, it is first reached at 2.40 eV across c and 2.54 eV along c.", "Up to 9 eV, the mean ε₂, smoothed by 0.1 eV, has peaks of 12 at 2.8 eV, 6.9 at 4.5 eV and 7.2 at 5.4 eV.", "The mean index rises by 1.3174 from 656 to 486 nm, for an Abbe number of 1.6, which doesn't count, since the crystal absorbs at or near those wavelengths.", "Sunlight (AM1.5G) offers 10.0 mA/cm² above the band gap of 2.23 eV, of which a film 500 nm thick on a mirror, with no reflection at its front, absorbs 7.5 by direct transitions. With only the radiative loss of a perfect absorber with that gap, a film's efficiency would be 13.3%.", "Spin–orbit coupling, which is left out, narrows the least direct gap by 0.26 eV, and may move the onsets by as much."]}, "run_times": {"this_property": ["HSE06 single point with band energies (9 atoms, 4×4×4 k-mesh, bands at 4 k-points): 24 s on 16 vCPUs (Intel Xeon).", "r²SCAN+rVV10 single point with independent-particle optics (9 atoms, 4×4×4 k-mesh, 93 bands, k·p interpolation between the k-points): 25 s on 4 vCPUs (Intel Xeon).", "r²SCAN+rVV10 single point with independent-particle optics (9 atoms, 4×4×4 k-mesh, 1 k-point for the optics, 15 empty bands): 32 s on 4 vCPUs (Intel Xeon).", "Together these used 10 vCPU-minutes."]}}